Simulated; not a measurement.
{"formula": "SrMoO4", "space_group": "P2_1/c", "property": "point defect", "of": {"defect": "interstitial H"}, "method": {"name": "HSE06 supercell at one k-point, with the atoms held where r²SCAN left them after a search in PBEsol, and corrected for its size", "program": "VASP 6.6.1, with our DFT code for the band gap and the permittivities, and pydefect 0.10.1 for the correction", "known_error": "Hydrogen's levels were 0.09 eV from measured ones on average in eight semiconductors, though in wide gaps it came out deep where a shallow state is also seen."}, "notes": ["Charges from +1 to −1 were calculated, in a supercell of 72 atoms whose images lie 10.3 Å apart. There, at one mean-value k-point, away from Γ, VASP relaxed eleven defect structures with PBEsol, and then, with r²SCAN, the best at each charge that the defect held. A relaxation stops, often at its first step in the second functional, once it is predicted to gain under 4 meV more in the first or 8 meV in the second, and that gain is counted. One that runs out of steps may have up to 50 meV left. The size correction (after Kumagai and Oba) uses a static permittivity of 7.6 to 11.5 by axis.", "Only its likeliest places were calculated, so a lower one may have been missed. Only the nearest neighbours are listed, so longer bonds may be left out.", "The remaining notes are on the crystal's structure and ground state.", "In a wide-gap oxide of Ti, V, Nb, Ta, Mo or W, the gap in r²SCAN is typically 0 to 15% below the measured edge of absorption, by our tests."], "caution": "Some of these results are doubtful; see the notes after them.", "values": {"host_band_gap_eV": 5.74, "stable_charges": [1, 0, -1], "transition_levels": [{"charges": "+1/0", "above_valence_band_eV": 4.26, "below_conduction_band_eV": 1.48}, {"charges": "0/-1", "above_valence_band_eV": 4.96, "below_conduction_band_eV": 0.78}]}, "structure": {"cell": {"a": 7.088, "b": 7.521, "c": 8.726, "beta": 126.66}, "sites": [["Sr", "4e", 0.1727, 0.1522, 0.2731], ["Mo", "4e", 0.3152, 0.6653, 0.1965], ["O", "4e", 0.1239, 0.6498, 0.6116], ["O", "4e", 0.1845, 0.0025, 0.7486], ["O", "4e", 0.3373, 0.6043, 0.0128], ["O", "4e", 0.392, 0.2188, 0.113]], "relaxed_in": "r²SCAN", "starting_structure": "a guess, made by putting other elements into another crystal's structure, and relaxing or resizing it with learned potentials"}, "ground_state": {"method": "r²SCAN", "program": "our DFT code", "energy_above_hull_meV_per_atom": 53, "magnetic_order": "none"}, "notes_on_the_results": {"notes": ["VASP then ran HSE06 on three of the defect's structures and on the perfect cell, with the atoms held. Those are the states that were stable in r²SCAN or might become so, and the hybrid hasn't tested any other charge. The valence-band top is the perfect cell's highest level, moved by r²SCAN's step from its k-point to the true top, and the gap of 5.7 eV is HSE06's by our DFT code.", "As the Fermi level rises through the gap, the defect's charge goes from +1 to 0, then −1. (+1/0) lies 4.26 eV above the valence-band top and 1.48 eV below the conduction-band bottom. (0/−1) lies 4.96 eV above the valence-band top and 0.78 eV below the conduction-band bottom.", "Counting from the valence-band top, the study from r²SCAN's energies, in the same gap, has (+1/0) at 4.30 eV; (0/−1) at 4.58 eV.", "At a charge of +1, it has 2 O at 1.11 to 1.35 Å. At a charge of 0, with one unpaired electron and 84% of the atoms' spin on one Mo, it has 1 O at 1.00 Å. At a charge of −1, it has 2 Mo at 2.08 Å and 4 O at 2.37 to 2.48 Å.", "In the study in r²SCAN, the last electron at a charge of −1 is bound hardly more deeply, if at all, than one that traps itself in the perfect crystal, which gains 1.10 eV with its self-interaction avoided. So it may belong or pass to the host, and that charge may not be stable. In such a compound of Mo, HSE06's gap may be too wide as well as too narrow, and the levels' depths err with it.", "The remaining notes are on the crystal's structure and ground state.", "The crystal lies 53 meV per atom above another structure of this formula, one from the Materials Project in space group I4_1/a."]}, "run_times": {"this_property": ["Our DFT code, r²SCAN single point (24 atoms, 30 k-points): 12 s on 4 vCPUs (AMD EPYC).", "Our DFT code, HSE06 single point with band energies (24 atoms, 20 k-points, bands at 5 k-points): 2.6 min on 16 vCPUs (AMD EPYC).", "Our DFT code, r²SCAN single point with band energies (24 atoms, 48 k-points, bands at 4 k-points): 15 s on 4 vCPUs (AMD EPYC).", "Our DFT code, r²SCAN DFPT Γ-point phonons, permittivity and Born charges with their ground state (24 atoms, 30 k-points, further k-points of its own for the field's response): 71 s on 16 vCPUs (AMD EPYC).", "pydefect, finite-size charge corrections, 13 runs: 2 to 3 s each on 4 vCPUs, summing to 27 s.", "Its runs, timed or not, include those on the perfect crystal, and the semilocal search for the defect's structures."]}}